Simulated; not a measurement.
{"step": "Si–O + H₂ → Si–H + H–O", "site": "one of the stack's own Si–O bonds", "place": "0.6 Å into the amorphous SiO₂ from interface 1, orthorhombic HfO₂(100) under amorphous SiO₂", "stack": "orthorhombic HfO₂(100) on amorphous SiO₂", "series": ["the reactions of one bond (at Si159–O196, one of the stack's own Si–O bonds) in a stack of orthorhombic HfO₂(100) on amorphous SiO₂, by the reagent", "the step X–Y + H₂ → X–H + H–Y (X and Y are the bond's own atoms), at the bonds of one interface in a stack of orthorhombic HfO₂(100) on amorphous SiO₂, at interface 1, orthorhombic HfO₂(100) under amorphous SiO₂"], "model": "The clean cell has 261 atoms and is 11.3 × 11.3 Å in the plane. It repeats 13 Å of orthorhombic HfO₂ and 13 Å of amorphous SiO₂, with no vacuum. The periodic stack has 13 Å of orthorhombic HfO₂(100), at its own lattice, and 13 Å of amorphous SiO₂, with two abrupt interfaces and no hydrogen. The crystal's longest axis is normal to the interfaces, so it is polarised along them, and not across them. The glass was melted and quenched between the crystal's faces, with springs to keep the crystal whole, on the learned potential NEP89, and then annealed on the learned potential PET-MAD, while a restraint kept the layers from polarising along the normal. This one was chosen from 8 that r²SCAN relaxed, by their energies, gaps, built-in fields and odd coordinations. r²SCAN aged it by keeping whichever of 210 local disturbances lowered it, and relaxed its atoms and its period. It is one model of many possible local structures.", "method": "Plane-wave PAW DFT in our DFT code, with waves that fade out about a cutoff of 510 eV and end at 561, the one k-point (¼, ¼, ¼) and 0.01 eV of Gaussian smearing. A model of springs sketched routes for this step, with its possible partners and the sides from which they meet. PET-MAD and another learned potential followed those, and proposed 2 routes. The meta-GGA r²SCAN took a single point at each one's top, and relaxed the ends of each, with all atoms free in a fixed lattice. It ran a climbing-image nudged elastic band of five inner images on 1 of them. The screened hybrid HSE06 then relaxed that route's ends and band again. The values in the double range-separated hybrid HISS are single points on HSE06's structures. The values in r²SCAN+rVV10 and the GGA RPBE are single points on r²SCAN's structures. The periodic images of each stage's fitted dipole are removed by this study's own model of layered dielectrics. Every functional's start, top and end were solved with a search for lower electronic states. This is one step at one site of one model, and another mechanism can be lower. The energies have no vibrations, tunnelling or temperature.", "known_errors": "Against 10 measured activation energies of H₂'s reaction with dangling bonds and of the H's loss, with zero-point terms, HSE06 was 0.35 eV off on average (16% of their size). That missed our marks, but beat predicting no change between like cases. The others' mean misses were: HISS 0.36 eV (17%), r²SCAN 0.39 eV (18%). At the Si and Ge of a channel, its barriers counted from H₂ in the gas were on average 0.33 eV too low (21%), and its energies to free an H atom 0.48 eV too high (18%). Some of the measured barriers count from H₂ dissolved in the oxide, which could move that first error by 0.1 eV (6%) either way. Those are all in Si, SiGe, SiC or SiO₂, and no other material's, passivant's or step's energy was checked. In 162 cases drawn at random, a wider search from another seed found a top over 0.1 eV lower in r²SCAN for 11, by up to 1.05 eV (65% of its barrier). In 124 cases, VASP's r²SCAN barrier on the same structures differed by 0.01 eV on average (0.9%).", "notes": ["In HSE06 and r²SCAN an atom over 5 Å away moves by over 0.4 Å between the ends, so the energies may include a change in the stack itself."], "conventions": "The reaction energy is the end's less the start's. Each is this route's own local minimum, with the reactants or the products side by side, and their lowest form can lie well under it. Atoms keep their numbers in the clean stack, but for added ones and the site's own H, which follow those, and z runs across the layers. Each near atom is given in one periodic image, so a bond may cross the cell's edge. An IAO charge is an atom's charge in our DFT code's intrinsic atomic orbitals.", "bonds_in_HSE06": {"broken": ["Si159–O196", "H262–H263"], "formed": ["Hf49–O250", "Si159–H262", "O196–H263"]}, "barrier_eV": {"HSE06": 2.8, "HISS": 2.89, "r²SCAN": 2.83, "r²SCAN+rVV10": 2.85, "RPBE": 2.8}, "reverse_barrier_eV": {"HSE06": 0.63, "HISS": 0.64, "r²SCAN": 0.57, "r²SCAN+rVV10": 0.56, "RPBE": 0.59}, "reaction_energy_eV": {"HSE06": 2.17, "HISS": 2.24, "r²SCAN": 2.25, "r²SCAN+rVV10": 2.29, "RPBE": 2.21}, "eV over the neutral site alone and H₂ in the gas": {"start": {"HSE06": -0.02, "HISS": -0.04, "r²SCAN": -0.07, "r²SCAN+rVV10": -0.16, "RPBE": 0.1}, "top": {"HSE06": 2.78, "HISS": 2.85, "r²SCAN": 2.76, "r²SCAN+rVV10": 2.69, "RPBE": 2.9}, "end": {"HSE06": 2.15, "HISS": 2.21, "r²SCAN": 2.19, "r²SCAN+rVV10": 2.13, "RPBE": 2.31}}, "agreement_of_the_functionals": {"spread_of_the_barrier": "0.09 eV, or 3% of HSE06's barrier", "all_give_the_reaction_energy_one_sign": true}, "paths": {"HSE06": {"distance_along_it_angstrom": [0.0, 1.44, 2.52, 3.42, 5.55, 8.04, 9.23], "uncorrected_energy_eV": [0.0, 0.04, 0.04, 0.04, 0.68, 2.8, 2.17], "lengths_angstrom": {"Hf49–O250": [2.91, 2.91, 2.92, 2.91, 2.84, 2.87, 2.53], "Si159–O196": [1.69, 1.69, 1.69, 1.69, 1.7, 2.41, 2.66], "Si159–H262": [3.84, 4.19, 3.63, 3.72, 2.94, 1.69, 1.47], "O196–H263": [4.91, 4.51, 4.78, 4.62, 2.92, 1.68, 0.99], "H262–H263": [0.75, 0.75, 0.74, 0.74, 0.73, 0.79, 1.27]}}, "r²SCAN": {"distance_along_it_angstrom": [0.0, 1.29, 2.54, 4.39, 5.92, 7.27, 8.41], "uncorrected_energy_eV": [0.0, 0.03, 0.06, 0.54, 1.61, 2.83, 2.25], "lengths_angstrom": {"Hf49–O250": [2.91, 2.9, 2.91, 2.86, 2.79, 2.86, 2.59], "Si159–O196": [1.69, 1.69, 1.69, 1.7, 1.74, 2.43, 2.66], "Si159–H262": [3.83, 4.06, 3.91, 3.13, 2.17, 1.71, 1.47], "O196–H263": [4.89, 4.59, 4.44, 3.09, 2.13, 1.69, 1.0], "H262–H263": [0.75, 0.74, 0.74, 0.74, 0.73, 0.78, 1.24]}}}, "hydrogen's_vibrations_in_r²SCAN": {"moving_atoms_with_all_others_held": ["H262", "H263"], "harmonic_modes_per_cm": {"start": [148, 177, 227, 271, 476, 4360], "top": ["228i", 583, 690, 1389, 1436, 3695], "end": [696, 890, 1244, 1443, 2269, 2874], "H₂ in the gas": [4437]}, "zero_point_energy_to_add_eV": {"barrier": {"H": 0.132, "D": 0.094}, "top_over_H₂_in_the_gas": {"H": 0.21, "D": 0.15}, "reverse_barrier": {"H": -0.101, "D": -0.071}, "reaction_energy": {"H": 0.233, "D": 0.165}}}, "rates": {"about": "Estimates as (kT/h) exp(−barrier/kT), with any zero-point term above, and with no entropy or tunnelling. They are for atoms that already lie as at that end, so the supply of a reactant isn't in them. A barrier under 0.15 eV has none, nor has a path with no top between its ends, or an end that is held or that lies over a dip. The isotope ratio is from the harmonic partition functions of the modes above. An error of 0.1 eV is a factor of 18 at 125 °C, and of 6 at 400 °C.", "forward at 125 °C": {"log10_per_second": {"HSE06": -24.2, "HISS": -25.3, "r²SCAN": -24.6, "r²SCAN+rVV10": -24.8, "RPBE": -24.2}, "spread_in_decades": 1.1, "rate_over_that_with_D_for_every_moving_H": 0.8}, "forward at 400 °C": {"log10_per_second": {"HSE06": -8.8, "HISS": -9.5, "r²SCAN": -9.0, "r²SCAN+rVV10": -9.2, "RPBE": -8.8}, "spread_in_decades": 0.7, "rate_over_that_with_D_for_every_moving_H": 1.2}, "reverse at 125 °C": {"log10_per_second": {"HSE06": 6.2, "HISS": 6.1, "r²SCAN": 7.0, "r²SCAN+rVV10": 7.1, "RPBE": 6.7}, "spread_in_decades": 1.0, "rate_over_that_with_D_for_every_moving_H": 2.2}, "reverse at 400 °C": {"log10_per_second": {"HSE06": 9.2, "HISS": 9.1, "r²SCAN": 9.6, "r²SCAN+rVV10": 9.7, "RPBE": 9.5}, "spread_in_decades": 0.6, "rate_over_that_with_D_for_every_moving_H": 1.6}}, "electrons_in_HSE06": {"gap of orthorhombic HfO₂, eV": 6.03, "start": {"iao_charges": {"H262": 0.01, "H263": 0.0, "Si159": 1.78, "O196": -0.81}}, "top": {"iao_charges": {"H262": 0.06, "H263": 0.11, "Si159": 1.74, "O196": -0.79}, "localised orbitals over the valence edge of orthorhombic HfO₂": [{"eV": 0.19, "spin": "both", "filling": 1.0, "largest_shares": {"O196": 0.28, "O128": 0.13, "O135": 0.09, "O137": 0.05}}]}, "end": {"iao_charges": {"H262": -0.21, "H263": 0.34, "Si159": 1.58, "O196": -0.72}, "localised orbitals over the valence edge of orthorhombic HfO₂": [{"eV": 0.29, "spin": "both", "filling": 1.0, "largest_shares": {"H262": 0.26, "O138": 0.13, "O205": 0.11, "O135": 0.1}}]}}, "ends_in_HSE06": {"start": [{"atom": "H262", "bonds_angstrom": {"H263": 0.747}}, {"atom": "H263", "bonds_angstrom": {"H262": 0.747}}, {"atom": "Si159", "bonds_angstrom": {"O135": 1.596, "O138": 1.6, "O237": 1.621, "O196": 1.686}, "bond_angles_degrees": [93.9, 99.3, 105.8, 113.4, 118.7, 124.3]}, {"atom": "O196", "bonds_angstrom": {"Si159": 1.686, "Hf43": 2.086, "Hf50": 2.096}, "bond_angles_degrees": [95.3, 110.4, 146.3]}], "end": [{"atom": "H262", "bonds_angstrom": {"Si159": 1.469}}, {"atom": "H263", "bonds_angstrom": {"O196": 0.99}}, {"atom": "Si159", "bonds_angstrom": {"H262": 1.469, "O135": 1.602, "O138": 1.616, "O237": 1.626}, "bond_angles_degrees": [94.6, 101.6, 107.4, 113.2, 118.9, 119.0]}, {"atom": "O196", "bonds_angstrom": {"H263": 0.99, "Hf43": 2.066, "Hf50": 2.072}, "bond_angles_degrees": [100.2, 113.3, 114.1]}]}, "near_atoms_in_HSE06_angstrom": {"start": {"H263": [2.06, 2.04, 1.9], "H262": [1.54, 1.52, 2.05], "O196": [-0.5, -0.82, -1.16], "Si159": [-1.22, -0.5, 0.32], "O205": [1.1, 1.11, -0.84], "O237": [-0.61, -1.73, 1.18], "O138": [-0.96, 0.81, 1.2], "O135": [-2.7, -0.78, -0.22], "Si187": [2.58, 0.6, -0.41], "Hf43": [0.94, -0.22, -2.55], "O137": [-1.69, 1.6, -1.69], "O229": [-0.78, 3.24, 0.18], "O239": [2.96, -0.63, 0.62], "Si154": [-0.34, -3.11, 0.39], "Hf49": [-0.16, 2.86, -1.69], "Si176": [-1.61, 2.3, 1.18], "Hf50": [-2.27, -1.35, -2.14], "O145": [1.03, -3.2, -0.41], "O242": [-1.61, -3.34, -0.73], "O105": [-0.78, -0.79, -3.73], "O128": [1.13, -2.31, -2.93], "O244": [-3.18, 2.1, 0.84], "O199": [3.77, 1.64, -0.44], "O119": [-1.9, -3.08, -3.37], "O250": [-0.04, -5.6, -1.04], "O218": [4.28, 2.55, 3.44], "O246": [1.95, 2.45, 5.19]}, "top, those over 0.1 Å from the start": {"H263": [0.0, 0.0, 0.0], "H262": [0.02, 0.36, 0.7], "O196": [-0.36, -1.03, -1.28], "Si159": [-1.43, -0.51, 0.82], "O205": [1.17, 1.11, -0.92], "O237": [-0.69, -1.83, 1.31], "O138": [-1.53, 0.67, 1.91], "O135": [-2.63, -0.73, -0.16], "Si187": [2.64, 0.57, -0.48], "O137": [-1.68, 1.51, -1.67], "O229": [-0.74, 2.83, 0.42], "Hf49": [-0.19, 2.77, -1.56], "Si176": [-1.79, 2.24, 1.48], "Hf50": [-2.14, -1.36, -2.1], "O128": [1.21, -2.38, -2.99], "O244": [-3.3, 2.18, 0.93], "O250": [-0.11, -5.73, -0.94], "O218": [4.1, 2.57, 3.35]}, "end, those over 0.1 Å from the start": {"H263": [-0.15, -0.49, -0.61], "H262": [-0.21, 0.27, 0.41], "O196": [-0.23, -1.11, -1.37], "Si159": [-1.36, -0.47, 0.95], "O205": [1.13, 1.1, -0.96], "O237": [-0.68, -1.88, 1.35], "O138": [-1.67, 0.61, 2.11], "O135": [-2.49, -0.77, -0.15], "Hf43": [1.04, -0.2, -2.72], "O137": [-1.63, 1.5, -1.69], "O229": [-0.8, 2.78, 0.57], "Hf49": [-0.24, 2.84, -1.35], "Si176": [-1.86, 2.16, 1.63], "Hf50": [-2.16, -1.35, -2.08], "O145": [0.98, -3.35, -0.43], "O128": [1.26, -2.34, -3.03], "O244": [-3.33, 2.14, 0.97], "O250": [-0.16, -5.97, -0.89], "O218": [4.04, 2.57, 3.33], "O246": [1.82, 2.48, 5.19]}}, "run_times": ["r²SCAN relaxation in our DFT code (261 atoms): 95 s on 16 vCPUs (AMD EPYC).", "r²SCAN single point with a search for lower states in our DFT code (261 atoms): 261 s on 16 vCPUs (AMD EPYC).", "sketches of the reaction's routes from a model of springs: 4 s on 2 vCPUs (Intel Xeon).", "searches for saddles and their ends with a learned potential, and not DFT (263 atoms): 19 s on one shared H100.", "r²SCAN single point in our DFT code, 2 runs (263 atoms): 114 to 117 s each on 16 vCPUs (AMD EPYC 9755, Intel Xeon 6975P-C).", "r²SCAN relaxation of a reaction's end in our DFT code, 4 runs (263 atoms): 236 to 670 s each on 16 vCPUs (AMD EPYC, AMD EPYC 9755, Intel Xeon).", "search of the reaction's routes with the learned potential PET-MAD (263 atoms): 863 s on 16 vCPUs (AMD EPYC).", "r²SCAN elastic band in our DFT code (263 atoms): 1,245 s on 32 vCPUs (AMD EPYC).", "r²SCAN single point with a search for lower states in our DFT code, 3 runs (263 atoms): 210 to 265 s each on 32 vCPUs (AMD EPYC, Intel Xeon).", "HSE06 relaxation in our DFT code (261 atoms): 481 s on 32 vCPUs (AMD EPYC).", "HSE06 single point with a search for lower states in our DFT code (261 atoms): 63 s on one H200.", "HSE06 relaxation of a reaction's end in our DFT code, 2 runs (263 atoms): 536 to 1,431 s each on 32 vCPUs (Intel Xeon).", "HSE06 elastic band in our DFT code (263 atoms): 7,813 s on 32 vCPUs (Intel Xeon).", "HSE06 single point with a search for lower states in our DFT code, 3 runs (263 atoms): 59 to 61 s each on one H100.", "HISS single point with a search for lower states in our DFT code, 3 runs (263 atoms): 76 to 82 s each on one H100.", "HISS single point with a search for lower states in our DFT code (261 atoms): 75 s on one H200.", "RPBE single point with a search for lower states in our DFT code, 3 runs (263 atoms): 87 to 104 s each on 32 vCPUs (AMD EPYC).", "RPBE single point with a search for lower states in our DFT code (261 atoms): 12 s on one H100.", "r²SCAN+rVV10 single point with a search for lower states in our DFT code, 3 runs (263 atoms): 186 to 330 s each on 32 vCPUs (Intel Xeon).", "r²SCAN+rVV10 single point with a search for lower states in our DFT code (261 atoms): 14 s on one H100.", "r²SCAN displacements of hydrogen in our DFT code, 3 runs (263 atoms): 593 to 755 s each on 16 vCPUs (AMD EPYC, Intel Xeon 6975P-C)."]}